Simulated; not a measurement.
{"formula": "CaScMg4", "space_group": "C2/m", "property": "orbital make-up of the electronic states", "method": {"name": "r²SCAN, with Löwdin's projections of the states", "program": "our DFT code", "known_error": "In our tests on 61 crystals, our DFT code and VASP agreed within 0.05 eV on a centre and 1 point on a share nine times in ten, but another choice of orbitals often changes a share by 10 to 60% of itself, and typically moves a centre by 0.1 eV, or by 0.3 for an early metal's d and 0.7 for a metal's p."}, "notes": ["Our DFT code projects the states on free atoms' orbitals, made orthogonal by Löwdin's method, and our own script averages over energy, so counts and shares are approximate.", "A shell's centre is the mean energy of the middle 80% of its filled states, over all its element's atoms, and its marks are the means around their 10% and 90% points. Its count includes its share of the bonds, so a formally empty shell has one too.", "Energies are from the Fermi level, and states are counted down to −17 eV. A shell may have gaps between its marks, so its centre is a mean and needn't be a level. Weight in a distant band can pull a mark far out, and the centre too.", "Densities of states are of both spins, and are converged to about 5%, except beside narrow peaks and in dips. Those at the Fermi level are averaged over about 0.1 eV, so beside a steep edge they take in its tail.", "The rest of the states lies in shells that aren't named, such as most elements' outer s, or in no orbital, as between the atoms. Most metals' empty p shells aren't projected on, so their neighbours' counts and shares take in part of that weight.", "The empty d shell of Ca is projected on for the shares, and not for the counts.", "The d shells of Ca and Sc are wide enough to take in part of the neighbours' states, so their weight in the filled states and at the Fermi level can be too high."], "values": {"filled_shells": {"Sc 3d": {"electrons_per_atom": 2.1, "centre_eV": -0.89, "lower_mark_eV": -2.3, "upper_mark_eV": -0.1}}, "states_at_the_fermi_level_per_eV_per_atom": 0.59, "mean_states_per_eV_per_atom_in_ranges_from_the_fermi_level": {"−1.5 to 0 eV": 0.6, "−0.3 to 0 eV": 0.58, "0 to 0.3 eV": 0.66, "0 to 1.5 eV": 0.76}, "shares_at_the_fermi_level_percent": {"Sc 3d": 45, "Ca 3d": 16, "the rest": 39}, "states_at_the_fermi_level_per_eV_per_atom_of_its_element": {"Ca 3d": 0.57, "Sc 3d": 1.59}}, "structure": {"cell": {"a": 13.019, "b": 3.427, "c": 7.112, "beta": 106}, "sites": [["Ca", "2a", 0, 0, 0], ["Sc", "2c", 0, 0, 0.5], ["Mg", "4i", 0.3179, 0, 0.1797], ["Mg", "4i", 0.3297, 0, 0.6422]], "relaxed_in": "r²SCAN", "starting_structure": "a calculated one from the Alexandria database"}, "ground_state": {"method": "r²SCAN", "program": "our DFT code", "energy_above_hull_meV_per_atom": 67, "magnetic_order": "none"}, "notes_on_the_results": {"notes": ["Within 1.5 eV of the Fermi level the density of states, per eV and atom and averaged over about 0.1 eV, is highest (0.94) at +0.40 eV. Within 1.5 eV of the Fermi level it is lowest (0.46) at −1.30 eV."]}, "run_times": {"this_property": ["Our DFT code, r²SCAN single point with density of states, 2 runs (6 atoms, 605 k-points, 4,000-point k-mesh for the density of states): 30 to 69 s each on 16 vCPUs (Intel Xeon).", "Of these, the runs added for the analysis of the shells (methods run: r²SCAN) used 18 vCPU-minutes.", "Of these, the runs added for the analysis of the Fermi level (methods run: r²SCAN) used 8.0 vCPU-minutes.", "A calculation may also rest on runs that weren't added for it."]}}